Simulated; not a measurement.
{"film": "W", "face": "W(110)", "precursor": "WBr5", "co_reactants": ["H2O"], "about": "A calculated cycle of thermal atomic layer deposition (ALD), in growth on one face of the film itself, so it says nothing of nucleation on another material. Its values are calculated, and use a measurement only where they say so. The precursor and the process may never have been tried, and volatility wasn't calculated. * marks an adsorbed species, (g) a gas and (s) a solid. Formulas show which atoms are joined, and no multiple bonds.", "caveat": "In rev-vdW-DF2's tests of this slab with Cl, CO and an adatom, a finer k-mesh than the energies' moved an energy of adsorption by up to 0.04 eV (2.1%), a wider cell (where the site was the same) by 0.010 eV (0.5%), and more held layers by 0.02 eV (0.8%), where the percentages are of those energies' mean size.", "series": ["Thermal ALD on W(110) with H2O, in which the metal's precursor changes", "Thermal ALD on W(110) from WBr5, in which the co-reactant changes", "Thermal ALD from WBr5 and H2O, in which the film or its face changes"], "conditions": "WBr5 at 10 Pa for 2 s, then H2O at 100 Pa for 10 s, each followed by 5 s in vacuum.", "method": {"slab": "The slab was cut from the crystal at rev-vdW-DF2's lattice (a = 3.172 Å), and is 6.7 Å thick, with its lowest 50% of atoms held.", "dft": "Plane-wave PAW DFT in our DFT code. Each adsorbed fragment and each step was calculated alone on a slab about 11 to 14 Å wide. Learned potentials proposed poses and paths, and rev-vdW-DF2 gave the structures and the adsorbates' harmonic vibrations. r²SCAN+rVV10, optB88-vdW and RPBE are single points on those. optB88-vdW is close kin to rev-vdW-DF2, so their agreement shows little. RPBE has no dispersion, and can leave a molecule unbound on those structures, which acts as a false barrier to its landing, so its kinetics means little for bulky precursors.", "network": "The steps were listed by rule: the loss of each ligand, the scissions of small fragments, chosen transfers of H and of ligands, and the ways to volatile products. A step outside that list may be faster. A metal complex or silane that any of our cycles doses is taken only in the pose in which it lands, even where a step makes it on the face. Some have a form that is lower by 0.2 to about 2 eV, so such a step can be far too slow.", "rates": "Harmonic transition-state theory, on the adsorbates' own modes less a saddle's lowest, with those under 50 cm⁻¹ raised to that, and ideal gases with their full entropy. There's no tunnelling, and equivalent paths count once. Diffusion and a molecule's landing in its adsorbed state are assumed to have no barrier. An atom joins or leaves a solid, with no barrier, as a bare adatom. On a flat face a lone one usually lies well above the solid, so the last ligand may leave more easily at a real step or island. A metal atom can also do so with one of the face's O, as at a kink, and in a further run with one halogen. Either can give etching, which may or may not be real. Where DFT's layers of a compound film's own elements, or of Al or Zn, gather into islands, atoms also pass straight between those and the solids, which can speed etching as well as growth, though a step's values are a lone adatom's. Other atoms first have to leave theirs.", "simulation": "Our own mean-field rate equations, with 15 sites a nm² and nothing fitted to measurements, ran from the clean face for up to 100 cycles. Residues can go on building up for thousands, so even a growth that isn't marked as still changing may later fall, or stop. By-products never return, one with a metal, Si or B but no C or H leaves no faster than its vapour pressure in that functional allows (where it isn't also a reactant, and the calculated solids and 100 Pa of O2 can make it up; RPBE's is often many powers of ten above the others', and can give false etching), and the face keeps its structure. In a cycle, residues stay on top and block the face, and a solid that their chemical potentials favour is only noted. The precursor was also run by itself, on the steps that all its cycles on this face share, and once more with its metal's carbides, nitrides, oxides and phosphides free to grow and one atomic layer of the film within reach. Any carbon of its own can also become graphite, with no barrier, in a third such run, and in no other. In those three its own O, and its N except on a nitride, are crowded as its other fragments are. No other solid has a surface of its own, so the model can miss the growth of an oxide that ends a real window. The cycles ended sooner only where they repeated exactly, or were very slow to integrate. Any others are marked as still changing if their deposit varied by over 5% plus 0.005 atoms a nm² in the last 30, unless they swing. A swing's mean can depend on the time steps. Bare foreign adatoms that are under 1e-20 a site name no solid, unless the face also holds islands of them, or bare carbon chains. A gas whose solids weren't calculated is assumed to have another halide's vapour pressure: WBr3 takes WCl3's, WBr4 takes WCl4's, WOBr4 takes WOCl4's, WOBr3 takes WOCl3's, WOBr2 takes WOCl2's, WO2Br2 takes WO2Cl2's, WOBr takes WOCl's and WO2Br takes WO2Cl's. In rev-vdW-DF2 at 300 °C, 37 pairs of one metal's like chlorides, bromides and iodides, of which at least one was under 100 Pa, differed by a mean 0.8 powers of ten (6% of the free energy of vaporisation), and Mo's and Rh's fluorides by up to 4.", "crowding": "A fragment's binding weakens as in DFT's layers of it, or of one with the same two or more atoms other than H, and steeply beyond the densest, which a small cell can make too sharp for a large ligand. Any other, and NH3, is raised by the layer's spreading pressure times its van der Waals footprint, and if it's volatile by at most its binding. Any attraction in DFT's layers is left out, unless single atoms gather into islands. A gas with a calculated vapour pressure counts as volatile above 1e-4 Pa, a sharp switch that can itself start or stop the growth. Only this cycle's own layers lend their curves, so another cycle on this face may crowd the same fragment differently. A molecule that may lie on top of the layer takes almost no room, so one that evaporates slowly can pile up past a layer. A metal complex's saddle is raised as its reactants are, and any other by the mean of its two sides. There are no hydrogen bonds between unlike species, so NH3 and H2O are hindered too much. In 5678 of our rev-vdW-DF2 calculations of a fragment or a saddle in a layer of another, made after this rule was chosen, the mean rise was 0.52 eV, and 0.80 eV by this rule, whose mean error was 0.50 eV (77% of the rises' mean size). 40% of those layers were of O, CO, Cl or F, and 75% on pure metals. A full layer can jam, since a step's products need their whole size in it, which can give a false lack of growth. Growth can be very sensitive to those sizes: making one residue 7% smaller cut one cycle's a hundredfold, and giving fragments that differ only in H their own sizes, in place of one, moved some onsets by over 200 K, in several functionals alike. The model also assumes that H crowds only H, that bare metal atoms crowd only each other, that a co-reactant's own O, N, halogen, Si, B, Al or Zn species crowd only each other (but for O beside a halide or oxide precursor), and that all the rest crowd each other. In DFT's layers those groups do crowd each other. The assumption stands in for a real layer's defects and for reactions on top of it, so the groups' amounts can add up to more than a real face holds. One further run has a single group."}, "checks_against_measurements": ["This model missed our pass mark against published processes (70% of each outcome right, and temperatures within 50 K, better than guessing their median and 75% in order). So did an earlier version, whose cases guided its changes. It ran at its own doses, on flat faces, and is fitted to no case, but wasn't built blind to any. Growth counted, self-limited or not, at any temperature that the paper tried, unless one foreign solid stayed favoured. The figures are rev-vdW-DF2's. Its new cases are too few for a pass. Of 6 processes that grew the metal, it grew it in 3, but all of those are just old cases with one more dose. In 6 that grew an oxide or a nitride, it grew no metal, but nothing else either. For 7 precursors, its temperatures of decomposition were a mean 219 K from the published ones (42% of the absolute temperature; +162 K with its sign), or 120 K (23%; +40 K) if their carbon can become graphite, against 85 K for guessing their median. Many of the published ones are only upper bounds, and one is disputed. On the old cases, which are no test of the changes, it grew the metal in 19 of the 24 that did (RPBE in 4, and rev-vdW-DF2 in 2 if every adsorbate crowds every other), and wrongly in 3 of the 11 that didn't. It was off by 78 K (16%; +58 K) in 18 lowest reported temperatures of growth, against 47 K for guessing, and by 267 K (50%; +255 K) in 8 of decomposition, or 126 K (24%; +37 K) with graphite, against 86 K. Temperatures outside 50 to 650 °C count as those ends, and without graphite 9 of the 15 precursors didn't decompose below 650 °C. Most of the processes that grew the metal burn the ligands of Ru, Rh or Ir, and none confirms the model's growth from a chloride, or of a silicide or an aluminide.", "The model also missed our pass mark on published processes for Co, Cu, Ni, Pt, W and four nitrides, with no silicide or aluminide among them. They were listed beforehand, but the model was then changed after runs on closely related cycles, and a few weren't calculated. In rev-vdW-DF2 it grew the metal in 13 of 15 that did (7 if every adsorbate crowds every other, and 4 in RPBE), though two of those were only a Cu precursor's own decomposition. The count stayed at 13 until more of nitrogen's steps were added, which made it 14, but that came after these results had been seen, so the gain is no test. It grew the metal in just 2 of 12 more that had been set aside as poorer tests. It grew a conducting nitride in 2 of 10 that did, and only from 450 °C. Of 28 that gave an oxide, another nitride or nothing, it wrongly grew the conductor in 11 (4 with that crowding), and nothing in 14. With O₂ or O₃ as the only co-reactant, all 12 processes of Co, Cu, Ni and W really gave oxides, but it gave the metal in 7. It was off by a mean 122 K (23% of the absolute temperature; +89 K with its sign) in 11 lowest reported temperatures of growth, most of all on the nitrides, against 79 K for guessing their median. In 11 temperatures of decomposition, many only bounds and none on Cu or Ni, it was off by 264 K (51%; +264 K), or 135 K (26%; +84 K) with graphite, against 66 K. Those figures count as 650 °C the 2 that didn't grow below that, and the 7 that didn't decompose (1 with graphite).", "Against the tabulated enthalpies of 26 whole reactions of 12 precursors (halides, carbonyls and RuO₄), for each molecule of precursor, the mean absolute error was 1.57 eV (47% of the mean size) in rev-vdW-DF2, 1.59 (47%) in r²SCAN+rVV10, 1.94 (57%) in optB88-vdW and 1.76 (52%) in RPBE. Every one was too far uphill in every method, so the methods' spread doesn't show this error. VASP repeated three of them in all but RPBE, and was a further 0.05 to 0.36 eV uphill (2% to 13% of the error). In rev-vdW-DF2, 93 differences between them of over 0.3 eV (5.1 on average) were 15% off, and 95% had the right sign. So rev-vdW-DF2 missed our pass mark (0.5 eV and 15%). For 3 that burn two precursors' ligands, the mean absolute error was 5.53 eV (8.9% of the mean size) in rev-vdW-DF2, 4.46 (7.1%) in r²SCAN+rVV10, 5.67 (9.1%) in optB88-vdW and 4.88 (7.8%) in RPBE. So rev-vdW-DF2 missed our pass mark (the same).", "Against 15 barriers of small molecules on Ru, Rh, Ir and NiAl, derived from measurements (three are those of functionals that match molecular beams, one of them RPBE), the mean absolute error was 0.41 eV (46% of the mean size) in rev-vdW-DF2, 0.50 (55%) in r²SCAN+rVV10, 0.35 (39%) in optB88-vdW and 0.16 (18%) in RPBE. On average rev-vdW-DF2 put the 7 from the gas 0.56 eV (77%) too low, the 5 splittings on the surface 0.29 eV (31%) too low and the 3 recombinations 0.28 eV (22%) too high. In rev-vdW-DF2, 29 differences between them of over 0.2 eV (0.87 on average) were 58% off, and 86% had the right sign. So rev-vdW-DF2 missed our pass mark (0.2 eV and 25%, with differences under 50% off and 85% right in sign). RPBE met it. Trends between faces are barely tested. No measured case had a halogen, a precursor or a large ligand, or was on Mo or a silicide.", "Against 9 binding energies of H, O and small molecules on Ru, Rh and Ir, derived from measurements, the mean absolute error was 0.33 eV (29% of the mean size) in rev-vdW-DF2, 0.49 (43%) in r²SCAN+rVV10, 0.33 (29%) in optB88-vdW and 0.29 (25%) in RPBE. In rev-vdW-DF2, all of them were too strong. RPBE's error is mostly that of NH₃ and two alkanes, which it binds too weakly or not at all. In rev-vdW-DF2, 7 differences between them of over 0.2 eV (0.61 on average) were 25% off, and 100% had the right sign. So rev-vdW-DF2 missed our pass mark (0.2 eV and 25%, with differences under 50% off and 85% right in sign). Trends between faces are barely tested. No measured case had a halogen, a precursor or a large ligand, or was on Mo or a compound."], "this_network": {"fragments": 23, "steps": {"with a saddle": 22, "with no saddle on their lowest proposed path": 4, "with an estimated top": 2, "dropped, since a fragment of theirs falls apart by itself": 3}, "layers": 4}, "how_steps_are_given": "Each functional's list is the reaction energy and the barrier (electronic, in eV), and log10 of the rate constant per second at 200, 300 and 400 °C. All are for the bare face, and count from reactants that lie apart, so crowding changes them. A rate is the constant times each reactant's coverage, and a landing's is for one site at its dose's pressure. The bonds and the prefactor are rev-vdW-DF2's, and the prefactor goes with the electronic barrier at 300 °C. The lists of fastest steps rank only scissions, chosen transfers and desorption, and not additions or most other reverse steps, which may be faster.", "cycle": {"simulation": "rev-vdW-DF2's at 400 °C", "outcome": "no growth of W, with solid W17O47 favoured", "route": "A closed route for one unit of film, which doesn't run at any useful rate. It's pieced together from the commonest steps in any of that simulation's cycles, with a preference for taking up a co-reactant and for ordinary by-products.", "net": {"reaction": "WBr5(g) + 5/2 H2O(g) → W(s) + 5/4 O2(g) + 5 HBr(g)", "electronic energy, and free energy at 200, 300 and 400 °C with each gas at 1 bar, in eV": {"rev-vdW-DF2": [6.98, 4.77, 4.42, 4.08], "r²SCAN+rVV10": [7.2, 5.0, 4.65, 4.3], "optB88-vdW": [7.26, 5.06, 4.71, 4.36], "RPBE": [6.66, 4.45, 4.1, 3.76]}, "agreement": "The functionals agree on the sign at 300 °C, where they differ by up to 0.61 eV, or 14% of its mean size.", "by_other_methods": {"about": "Enthalpy at 298 K, partly from measurement. The gases and the solid's free atoms are in each method, in Gaussians, with rev-vdW-DF2's vibrations. The atoms condense by their elements' measured enthalpies of sublimation (CRC Handbook, 2000), and a compound forms from its elements in rev-vdW-DF2. It has no spin–orbit coupling, whose lowering of a heavy atom would put deposition further downhill. No rate or simulation uses it. Against the tabulated enthalpies of 12 reductions of gaseous halides and oxides by H₂, the mean absolute error was 0.46 eV (20% of the mean size) in ωB97M-V, 0.55 (23%) in ωB97M(2) and 0.35 (15%) in CCSD(T). So ωB97M-V missed our pass mark (0.5 eV and 15%). On the 26 reactions by which the slabs' methods were checked, the mean absolute error was 0.72 eV (21% of the mean size) in ωB97M-V, 0.85 (25%) in ωB97M(2) and 0.32 (9.4%) in CCSD(T). On the 3 that burn ligands, the mean absolute error was 1.68 eV (2.7% of the mean size) in ωB97M-V, 1.68 (2.7%) in ωB97M(2) and 0.32 (2.1%) in CCSD(T) (on the 1 that gave a value). No scored case had Rh or Ir.", "enthalpy_at_25_°C_eV": {"CCSD(T)": 6.5, "ωB97M-V": 5.99, "ωB97M(2)": 6.82}}}, "doses": [{"dose": "WBr5", "sum": "WBr5(g) → W(s) + 5 Br*", "steps": [{"step": "WBr5(g) → WBr5*", "rev-vdW-DF2": [-6.15, 0.0, 3.5, 3.5, 3.4], "r²SCAN+rVV10": [-6.75, 0.0, 3.5, 3.5, 3.4], "optB88-vdW": [-5.93, 0.0, 3.5, 3.5, 3.4], "RPBE": [-3.9, 0.0, 3.5, 3.5, 3.4]}, {"step": "WBr5* → WBr2* + 3 Br*, with no saddle by assumption", "note": "Many starts of WBr5* fell apart as they relaxed on the learned potential PET-MAD, so the simulation lets it split and rejoin with no saddle, beside any path that has one. DFT didn't test that.", "reaction_energy_eV": {"rev-vdW-DF2": -2.55, "r²SCAN+rVV10": -2.72, "optB88-vdW": -2.51, "RPBE": -2.64}}, {"step": "WBr2* → WBr* + Br*", "rev-vdW-DF2": [0.02, 0.46, 7.9, 8.7, 9.3], "r²SCAN+rVV10": [-0.11, 0.44, 8.1, 8.9, 9.5], "optB88-vdW": [0.03, 0.49, 7.5, 8.4, 9.1], "RPBE": [-0.17, 0.55, 7.0, 8.0, 8.7], "bonds_at_the_saddle": "W–Br 2.93 Å", "log10_prefactor": 12.8}, {"step": "WBr* → W* + Br*", "rev-vdW-DF2": [-0.19, 0.23, 10.0, 10.4, 10.7], "r²SCAN+rVV10": [-0.2, 0.29, 9.4, 9.9, 10.3], "optB88-vdW": [-0.12, 0.26, 9.7, 10.2, 10.5], "RPBE": [0.14, 0.54, 6.8, 7.7, 8.4], "bonds_at_the_saddle": "W–Br 2.94 Å", "log10_prefactor": 12.5}, {"step": "W* → W(s)", "reaction_energy_eV": {"rev-vdW-DF2": -1.3, "r²SCAN+rVV10": -1.36, "optB88-vdW": -1.22, "RPBE": -1.2}}]}, {"dose": "H2O", "sum": "5/2 H2O(g) + 5 Br* → 5/4 O2(g) + 5 HBr(g)", "steps": [{"step": "H2O(g) → H2O*", "times": "5/2", "rev-vdW-DF2": [-0.72, 0.0, 5.3, 5.2, 5.2], "r²SCAN+rVV10": [-0.86, 0.0, 5.3, 5.2, 5.2], "optB88-vdW": [-0.72, 0.0, 5.3, 5.2, 5.2], "RPBE": [-0.33, 0.0, 5.3, 5.2, 5.2]}, {"step": "O2* → O2(g)", "times": "5/4", "rev-vdW-DF2": [1.62, 1.62, -0.9, 2.0, 4.0], "r²SCAN+rVV10": [1.41, 1.41, 1.3, 3.8, 5.5], "optB88-vdW": [1.65, 1.65, -1.2, 1.7, 3.7], "RPBE": [1.17, 1.17, 3.9, 5.9, 7.3], "log10_prefactor": 16.2}, {"step": "H2O* + O* → 2 OH*", "times": "5/2", "rev-vdW-DF2": [-0.03, 0.37, 9.1, 9.6, 9.9], "r²SCAN+rVV10": [-0.12, 0.33, 9.4, 9.9, 10.2], "optB88-vdW": [-0.03, 0.39, 8.8, 9.4, 9.7], "RPBE": [0.22, 0.57, 6.9, 7.8, 8.4], "bonds_at_the_saddle": "O–H 1.19 Å, H–O 1.23 Å", "log10_prefactor": 12.8}, {"step": "Br* + OH* → HBr* + O*", "times": "5", "note": "Its lowest proposed path had no saddle. Any further barrier is the height of a pose on that path over the lowest one.", "rev-vdW-DF2": [1.22, 1.22, 2.2, 4.0, 5.4], "r²SCAN+rVV10": [1.39, 1.39, 0.4, 2.6, 4.1], "optB88-vdW": [1.17, 1.17, 2.6, 4.4, 5.6], "RPBE": [1.05, 1.05, 3.0, 4.7, 5.9], "log10_prefactor": 14.7}, {"step": "HBr* → HBr(g)", "times": "5", "rev-vdW-DF2": [0.45, 0.45, 10.1, 10.8, 11.3], "r²SCAN+rVV10": [0.53, 0.53, 9.3, 10.1, 10.7], "optB88-vdW": [0.45, 0.45, 10.0, 10.7, 11.2], "RPBE": [0.0, 0.0, 13.0, 13.1, 13.1], "log10_prefactor": 14.7}, {"step": "2 O* → O2*, with no saddle by assumption", "times": "5/4", "note": "Many starts of O2* fell apart as they relaxed on the learned potential PET-MAD, so the simulation lets it split and rejoin with no saddle, beside any path that has one. DFT didn't test that.", "reaction_energy_eV": {"rev-vdW-DF2": 6.97, "r²SCAN+rVV10": 7.58, "optB88-vdW": 6.98, "RPBE": 6.43}}]}]}, "competing_reactions": {"fastest_steps_of_each_reactant_and_ligand": {"WBr5*": [{"step": "WBr5* → WBr2* + 3 Br*, with no saddle by assumption", "values": "as above"}, {"step": "WBr5* → WBr4* + Br*", "note": "In DFT further bonds parted beyond its top.", "rev-vdW-DF2": [-1.13, 0.02, 12.1, 12.1, 12.1], "r²SCAN+rVV10": [-1.24, 0.02, 12.1, 12.1, 12.1], "optB88-vdW": [-1.11, 0.03, 12.0, 12.0, 12.1], "RPBE": [-1.01, 0.05, 11.8, 11.9, 12.0], "bonds_at_the_saddle": "W–Br 2.79 Å", "log10_prefactor": 12.3}, {"step": "WBr5* → WBr5(g)", "rev-vdW-DF2": [6.15, 6.15, -46.5, -35.2, -27.4], "r²SCAN+rVV10": [6.75, 6.75, -52.9, -40.5, -31.9], "optB88-vdW": [5.93, 5.93, -44.2, -33.3, -25.8], "RPBE": [3.9, 3.9, -22.5, -15.5, -10.6], "log10_prefactor": 18.8}], "H2O*": [{"step": "H2O* → OH* + H*", "rev-vdW-DF2": [-1.32, 0.46, 9.2, 9.7, 10.1], "r²SCAN+rVV10": [-1.53, 0.44, 9.3, 9.8, 10.2], "optB88-vdW": [-1.3, 0.5, 8.7, 9.3, 9.8], "RPBE": [-1.08, 0.61, 7.5, 8.4, 8.9], "bonds_at_the_saddle": "O–H 1.18 Å", "log10_prefactor": 13.7}, {"step": "H2O* + O* → 2 OH*", "values": "as above"}, {"step": "H2O* → H2O(g)", "rev-vdW-DF2": [0.72, 0.72, 8.2, 9.3, 10.1], "r²SCAN+rVV10": [0.86, 0.86, 6.7, 8.2, 9.1], "optB88-vdW": [0.72, 0.72, 8.2, 9.4, 10.1], "RPBE": [0.33, 0.33, 12.4, 12.8, 13.1], "log10_prefactor": 15.7}]}, "the_precursor_alone": {"about": "One dose and purge of the precursor on the clean face at 400 °C, in rev-vdW-DF2's simulation.", "gases_given_off_less_taken_up_per_nm2": {"WBr5(g)": -1800, "WBr4(g)": 1800, "Br2(g)": 890, "Br(g)": 0.23}, "left_on_each_nm2": {"Br*": 8.7}, "doubt": "For its gases to leave at 400 °C, the model's crowding has to weaken their binding: WBr4's by at least 3.2 eV, Br2's by at least 3.0 eV and Br's by at least 1.8 eV. On a real face they may stay, or react in another way.", "one_of_its_routes": "WBr5(g) → WBr4(g) + 1/2 Br2(g)", "steps": [{"step": "WBr5(g) → WBr5*", "values": "as above"}, {"step": "WBr5* → WBr4* + Br*", "values": "as above"}, {"step": "WBr4* → WBr4(g)", "rev-vdW-DF2": [5.88, 5.88, -43.3, -32.6, -25.1], "r²SCAN+rVV10": [6.17, 6.17, -46.4, -35.1, -27.2], "optB88-vdW": [5.68, 5.68, -41.2, -30.8, -23.6], "RPBE": [3.65, 3.65, -19.6, -13.0, -8.4], "log10_prefactor": 19.1}, {"step": "2 Br* → Br2(g)", "times": "1/2", "note": "No minimum was found for Br2*, whose pieces stand for it.", "rev-vdW-DF2": [5.32, 5.32, -40.1, -30.3, -23.5], "r²SCAN+rVV10": [5.9, 5.9, -46.3, -35.5, -27.9], "optB88-vdW": [5.25, 5.25, -39.3, -29.7, -23.0], "RPBE": [4.37, 4.37, -29.9, -22.0, -16.4], "log10_prefactor": 16.4}]}, "by_thermodynamics": {"about": "Each reactant's most favourable overall reaction by itself or with the film, whatever its rate, among the calculated solids and this network's gases, by rev-vdW-DF2's free energy at 300 °C.", "WBr5": "none", "H2O": {"reaction": "0.3617 W(s) + H2O(g) → 0.02128 W17O47(s) + H2(g)", "electronic energy, and free energy at 200, 300 and 400 °C with each gas at 1 bar, in eV": {"rev-vdW-DF2": [-0.67, -0.65, -0.61, -0.58], "r²SCAN+rVV10": [-0.68, -0.66, -0.62, -0.59], "optB88-vdW": [-0.85, -0.83, -0.79, -0.76], "RPBE": [-0.35, -0.33, -0.29, -0.26]}, "agreement": "The functionals agree on the sign at 300 °C, where they differ by up to 0.50 eV, or 87% of its mean size."}}, "decomposition_in_the_gas": {"method": "Single points in Gaussian bases in our DFT code, on PBE0-D3(BJ) structures, for the single steps that a search with the learned potential OrbMol-v2 found likeliest. Saddles have transition-state theory's rates, and bonds that break without one a ceiling, from rejoining at every collision. The rates are for 10 Pa of the vapour in 100 Pa of N2, and are forward ones alone, so less is lost where the products rejoin. Surfaces, chains and routes of several steps aren't counted, and can be far faster. Against 5 measured rates of silanes' and aluminium alkyls' eliminations at high pressure, the rates were off by a mean factor of 18.1 in ωB97M-V, 19.8 in PBE0-D3(BJ) and 86.0 in r²SCAN-D4. As free-energy barriers, in ωB97M-V, 8 differences between them of over 0.2 eV (0.68 on average) were 29% off, and 100% had the right sign. So ωB97M-V missed our pass mark (tenfold, with differences under 50% off and 85% right in sign). No transition metal's rate was checked, nor the slowing at low pressure. These rates aren't in the simulation.", "WBr5": {"fastest_at_400_°C": "WBr5 → WBr4 + Br", "log10 of a ceiling on the calculated channels' forward rate per second at 200, 300 and 400 °C": {"ωB97M-V": [-2.6, 0.2, 1.9], "PBE0-D3(BJ)": [-5.3, -1.8, 0.4], "r²SCAN-D4": [-6.3, -2.6, -0.2], "ωB97M(2)": [-5.9, -2.2, 0.1], "CCSD(T)": [-4.8, -1.4, 0.7]}}, "H2O": {"fastest_at_400_°C": "H2O → OH + H", "log10 of a ceiling on the calculated channels' forward rate per second at 200, 300 and 400 °C": {"ωB97M-V": [-45.4, -36.0, -29.4], "PBE0-D3(BJ)": [-44.1, -35.0, -28.5], "r²SCAN-D4": [-44.1, -34.9, -28.5], "ωB97M(2)": [-45.7, -36.3, -29.6], "CCSD(T)": [-45.7, -36.3, -29.6]}}}}, "simulated_growth": {"about": "Simulated every 25 °C. Growth is the metal's atoms a nm² in the last cycle, and counts from 0.15. It's unlimited, as in chemical vapour deposition, if it's over 30 or if a dose of the precursor by itself still deposits over a quarter as much after 200 to 1,900 s of it, on the shared steps, which lack any traps or routes that this cycle's add. That deposit may then still be changing, by tenfold or more. What one reactant deposits otherwise is named at about that share, and etching is a net loss of the metal. Such rates assume an endless supply of gas. Self-limited growth needn't be saturated, since the cycle may clear the residues that stop a reactant by itself. A window is where growth is self-limited, the metal's share of the deposit is within 9 at.% of the film's, the precursor doesn't go on depositing with its residues, and no foreign solid is named. One is named only if it's favoured at the end of every dose (in unlimited growth, of the precursor's), among the elements and the incomplete set of compounds, nearly all binary, that were calculated. The face also has to hold over one atom a nm² of each of its foreign elements, even if only in whole ligands, so a solid may be favoured within a window too. Of several, the one that gains most for each of its atoms is named, though another may be more stable. All four functionals put every checked deposition from a halide, a carbonyl or RuO4 too far uphill, by about half of its enthalpy's mean size, so a lack of growth, or etching, may be false even where they agree.", "doubt": "WBr4 (which is assumed to be as volatile as WCl4) leaves as fast as its vapour pressure in the model allows at 150 °C in rev-vdW-DF2; 200 °C in optB88-vdW. That rate is an upper bound, and the pressure can be several powers of ten off, so any etching, onset or end of growth there is unsure. Near or below the simulated amounts of O*, DFT's layers rebuild the face or react, so their saturation is unsure, and a real face may go on reacting.", "rev-vdW-DF2": {"outcomes": {"50 to 100 °C": "no growth of W", "125 to 650 °C": "no growth of W, with solid W17O47 favoured"}, "°C": [100, 150, 200, 250, 300, 350, 400], "W in a cycle": [0, 0, 0, 0, 0, 0, 0], "W from the precursor alone": [0, 0, 0, 0, 0, 0, 0], "at_400_°C_where_the_cycles_give_no_growth": {"left_on_each_nm2": {"O*": 14}}}, "r²SCAN+rVV10": {"outcomes": {"50 to 150 °C": "no growth of W", "175 to 650 °C": "no growth of W, with solid W17O47 favoured"}, "°C": [100, 150, 200, 250, 300, 350, 400], "W in a cycle": [0, 0, 0, 0, 0, 0, 0], "W from the precursor alone": [0, 0, 0, 0, 0, 0, 0], "at_400_°C_where_the_cycles_give_no_growth": {"left_on_each_nm2": {"O*": 14}}}, "optB88-vdW": {"outcomes": {"50 °C": "no growth of W", "75 to 650 °C": "no growth of W, with solid W17O47 favoured"}, "°C": [100, 150, 200, 250, 300, 350, 400], "W in a cycle": [0, 0, 0, 0, 0, 0, 0], "W from the precursor alone": [0, 0, 0, 0, 0, 0, -0.069], "at_400_°C_where_the_cycles_give_no_growth": {"left_on_each_nm2": {"O*": 14}}}, "RPBE": {"outcomes": {"50 to 325 °C": "no growth of W", "350 to 450 °C": "no growth of W, with solid W17O47 favoured", "475 to 500 °C": "etching", "525 to 650 °C": "no growth of W, with solid W17O47 favoured"}, "°C": [100, 150, 200, 250, 300, 350, 400], "W in a cycle": [0, 0, 0, 0, -0.12, 0, 0], "W from the precursor alone": [0, 0, 0, 0, -0.015, -0.1, -1.5], "still_changing_in_the_last_cycle": "275 and 325 °C", "at_400_°C_where_the_cycles_give_no_growth": {"left_on_each_nm2": {"O*": 14}}}, "rev-vdW-DF2, if every adsorbate crowds every other": {"50 to 100 °C": "no growth of W", "125 to 650 °C": "no growth of W, with solid W17O47 favoured"}, "rev-vdW-DF2, if a metal atom can join or leave the film with one halogen, as at a kink": {"50 to 100 °C": "no growth of W", "125 to 650 °C": "no growth of W, with solid W17O47 favoured"}}, "one_simulated_cycle": {"about": "Cycle 100 of rev-vdW-DF2's simulation at 400 °C, on each nm². Only the largest amounts are given.", "doses": [{"dose": "WBr5", "gases_given_off_less_taken_up": {}, "left_after_its_purge": {"O*": 14}}, {"dose": "H2O", "gases_given_off_less_taken_up": {}, "left_after_its_purge": {"O*": 14}}]}, "simulated_window_up_to_400_°C": {"rev-vdW-DF2": "none", "r²SCAN+rVV10": "none", "optB88-vdW": "none", "RPBE": "none", "agreement": "No functional has one.", "rev-vdW-DF2, if every adsorbate crowds every other": "none", "rev-vdW-DF2, if a metal atom can join or leave the film with one halogen, as at a kink": "none"}}